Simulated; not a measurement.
{"formula": "Rb2SiTe2Se", "space_group": "C2/m", "property": "relaxed structure and formation energy", "method": {"name": "r²SCAN+rVV10", "program": "dft"}, "notes": ["The values with spin–orbit coupling rest on a further run, with no atom moved. All the others leave it out.", "The hull is built from a list of measured and predicted phases of these elements, in the same method. Most of those were relaxed by a learned potential and then loosely by DFT, which in a few left the potential's cell as it was.", "A label such as Rb1 counts that element's sites, in the structure's order.", "Our list of phases has no other structure of this formula, so none was compared.", "The gap in r²SCAN+rVV10 is typically 20 to 30% too narrow, by our tests."], "values": {"formation_energy_eV_per_atom": -0.912, "energy_above_hull_meV_per_atom": 4, "cohesive_energy_eV_per_atom": 3.28, "band_gap_eV": 1.78, "gap_is_direct": true, "least_direct_gap_eV": 1.78, "density_g_per_cm3": 3.89, "volume_Å3_per_atom": 37.89, "magnetic_order": "none", "formation_energy_with_spin_orbit_eV_per_atom": -0.908, "band_gap_with_spin_orbit_eV": 1.69, "least_direct_gap_with_spin_orbit_eV": 1.69, "dimensions_of_bonding": 3, "is_polar": false, "nearest_neighbours_Å": {"Si–Se": 2.35, "Si–Te": 2.45, "Rb–Te": 3.56}, "neighbours": {"Rb1": "5 Te (1 at 3.56, 1 at 3.61 and 3 at 3.69 Å) and 2 Se at 3.70 Å", "Rb2": "5 Te at 3.66 to 3.77 Å and 2 Se at 3.98 Å [2 more Se at 4.72 Å]", "Si": "2 Se at 2.35 Å and 2 Te at 2.45 and 2.46 Å [SiSe₂Te₂ tetrahedron, angles 96 to 117°]", "Te1": "1 Si at 2.46 Å and 5 Rb at 3.56 to 3.71 Å", "Te2": "1 Si at 2.45 Å and 5 Rb (1 at 3.68, 3 at 3.69 and 1 at 3.77 Å)", "Se": "2 Si at 2.35 Å (84° apart) and 4 Rb (2 at 3.70 and 2 at 3.98 Å)"}, "shortest_distances_of_other_pairs_Å": {"Si–Si": 3.16}, "lowest_mixture_of_other_formulas": [{"formula": "Rb3SiTe3", "space_group": "C2/m", "share_of_atoms": 0.467, "formation_energy_eV_per_atom": -0.982, "structure_is_by_analogy": true}, {"formula": "Rb2Si2Se5", "space_group": "C2/c", "share_of_atoms": 0.3, "formation_energy_eV_per_atom": -0.971, "structure_is_from": "the Materials Project"}, {"formula": "Rb2SiTe4", "space_group": "P2_1/c", "share_of_atoms": 0.233, "formation_energy_eV_per_atom": -0.715, "structure_is_by_analogy": true}], "energy_above_that_mixture_meV_per_atom": 4}, "structure": {"cell": {"a": 14.584, "b": 7.333, "c": 10.525, "beta": 126.12}, "sites": [["Rb", "4i", 0.0853, 0, 0.3548], ["Rb", "4i", 0.2902, 0, 0.1733], ["Si", "4i", 0.3897, 0, 0.8246], ["Te", "4i", 0.2001, 0, 0.7671], ["Te", "4i", 0.3981, 0, 0.5985], ["Se", "4g", 0, 0.2619, 0]], "relaxed_in": "r²SCAN+rVV10", "before_relaxation": {"source": "a calculated one from the Open Quantum Materials Database", "space_group": "C2/m", "cell": {"a": 15.14, "b": 7.478, "c": 10.854, "beta": 126.08}, "sites": [["Rb", "4i", 0.0888, 0, 0.3703], ["Rb", "4i", 0.3075, 0, 0.1814], ["Si", "4i", 0.391, 0, 0.8314], ["Te", "4i", 0.2073, 0, 0.7793], ["Te", "4i", 0.393, 0, 0.6042], ["Se", "4g", 0, 0.2651, 0]]}}, "notes_on_the_results": {"notes": ["DFT reaches this structure both by itself and after a learned potential has taken the relaxation's first steps. No distortion of lower symmetry was looked for, except any that an order of spins or orbitals brings, so the crystal may be unstable against one.", "Through its 2 Te and 2 Se, Si shares an edge with 1 Si. That count leaves out Rb.", "The formation energy is relative to bcc Rb, diamond Si, trigonal Te and trigonal Se.", "The relaxed crystal is itself among the listed phases, one from OQMD.", "No moments survive from a start with parallel spins.", "The band gap is direct, at the zone-boundary point k = (1, 0, −0.5). Here k is in the reciprocal axes of the conventional cell."], "on_the_method": {"known_error": "On compounds with a large volume per atom in our tests, it missed measured formation enthalpies by 0.06 eV per atom and volumes by 1.7% on average. Its competing phases and elements may have used any of our builds. Put on one zero, their energies agreed within 0.13 meV per atom in nine of ten, but about one magnetic run in fifty ended in another state."}}, "run_times": {"relaxation_and_ground_state": ["The learned potential PET-MAD, first guess at the structure, which DFT may not use (12 atoms): 12 s on 4 vCPUs (AMD EPYC).", "r²SCAN+rVV10 single point, 3 runs (12 atoms): from 14 s (18 k-points) to 27 s (24 k-points, spin-polarised) on 4 vCPUs (Intel Xeon), summing to 67 s.", "r²SCAN+rVV10 relaxation, 3 runs (12 atoms): from 8 s (24 k-points, 7 steps) to 15 s (96 k-points, 2 steps) on 16 vCPUs, summing to 34 s.", "r²SCAN+rVV10 single point with band energies (12 atoms, 24 k-points, bands at 65 k-points): 15 s on 16 vCPUs (Intel Xeon).", "r²SCAN+rVV10 single point with band energies, 2 runs (12 atoms, 24 k-points): 19 s (bands at 11 k-points) and 24 s (bands at 18 k-points) on 4 vCPUs (Intel Xeon).", "r²SCAN+rVV10+SOC single point with band energies (12 atoms, 18 k-points, bands at 9 k-points): 22 s on 16 vCPUs (Intel Xeon).", "Together these used 27 vCPU-minutes."]}}